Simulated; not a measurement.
{"formula": "CsCdPdF5", "space_group": "Imma", "property": "refractive index and optical absorption", "method": {"name": "r²SCAN by independent particles, moved to HSE06's gap, without excitons, local fields, phonons or spin–orbit coupling", "program": "dft", "known_error": "In our tests on 54 crystals with direct gaps over 1.2 eV, it missed the refractive index measured below the gap by 3% on average, while Abbe numbers were about a quarter too high, and absorption near the edge was often only half the measured."}, "notes": ["If this gap lies between the filled and the empty d levels of Pd, excitations within that shell can absorb light far below it.", "The onsets share the error of HSE06's gap. We have no test on such crystals, and in our tests on nine compounds of Pd, Pt or Ir without moments, none an oxide, fluoride or chloride, HSE06 missed the measured gap by 0.3 eV on average, either way.", "Coordinates of k are in the reciprocal axes of the conventional cell.", "The remaining notes are on the crystal's structure and ground state.", "In our tests on compounds of Rh, Ir, Pd, Pt or Au with oxygen or a halogen, the gap in r²SCAN was typically 30 to 50% narrower than HSE06's, which may itself be too wide."], "caution": "Some of these results are doubtful; see the notes after them.", "structure": {"cell": {"a": 6.645, "b": 7.973, "c": 10.79}, "sites": [["Cs", "4e", 0, 0.25, 0.6086], ["Cd", "4a", 0, 0, 0], ["Pd", "4c", 0.25, 0.25, 0.25], ["F", "4e", 0, 0.25, 0.9124], ["F", "16j", 0.2415, 0.0752, 0.3791]], "relaxed_in": "r²SCAN", "starting_structure": "a calculated one, made by putting other elements into a structure from the Materials Project or the Crystallography Open Database and relaxing it with the learned potential PET-OMat"}, "values": {"refractive_index_at_long_wavelengths": 1.6, "electronic_permittivity": 2.56, "refractive_index_at_589_nm": 1.62, "refractive_index_at_589_nm_by_polarisation": {"along a": 1.59, "along b": 1.63, "along c": 1.63}, "birefringence_at_long_wavelengths": 0.036, "birefringence_at_589_nm": 0.04, "abbe_number": 43, "onset_of_direct_absorption_at_1_per_μm_eV": 4.32, "onset_above_band_gap_eV": 1.24, "onset_of_direct_absorption_at_10_per_μm_eV": 6.08, "direct_absorption_at_589_nm_per_μm": 0, "efficiency_of_an_ideal_solar_cell_0.5_μm_thick_by_direct_absorption_percent": 1.0}, "ground_state": {"method": "r²SCAN", "program": "dft", "energy_above_hull_meV_per_atom": 20, "magnetic_order": "none"}, "notes_on_the_results": {"notes": ["Every transition is moved up by 1.80 eV, which makes the least direct gap 3.15 eV, as in HSE06. The band gap in HSE06 is 3.08 eV, and without phonons nothing is absorbed between the two.", "The transition across r²SCAN's least direct gap, at the zone-boundary point k = (0, 0, 1), is forbidden or nearly so: its Kane energy 2|p|²/m is under 0.01 eV. No transition at that point up to 3.0 eV higher has a mean Kane energy of 1 eV.", "Direct absorption that is under 1 per μm, but can still matter in a thick piece, begins at the least direct gap of 3.15 eV.", "Some polarisation reaches 1 per μm at 3.38 eV, and each has done so by 5.68 eV. But they don't all reach it at once until 5.86 eV. By axis, it is first reached at 5.67 eV along a, 4.28 eV along b and 3.38 eV along c.", "Up to 10 eV, the mean ε₂, smoothed by 0.1 eV, has peaks of 0.14 at 4.5 eV and 3.3 at 7.8 eV.", "Sunlight (AM1.5G) offers 1.4 mA/cm² above the band gap of 3.08 eV, of which a film 500 nm thick on a mirror, with no reflection at its front, absorbs 0.4 by direct transitions. With only the radiative loss of a perfect absorber with that gap, a film's efficiency would be 1.0%. That is as uncertain as the absorption near the edge.", "The shift exceeds the gap that it corrects, so the strength of the absorption near the edge is uncertain."]}, "run_times": {"this_property": ["HSE06 single point with band energies (16 atoms, 4×4×4 k-mesh, bands at 1 k-point): 26 s on 16 vCPUs (Intel Xeon).", "r²SCAN single point with independent-particle optics (16 atoms, 72 k-points, 36-point k-mesh for the optics, 149 bands, k·p interpolation between the k-points): 35 s on 4 vCPUs (AMD EPYC).", "r²SCAN single point with independent-particle optics (16 atoms, 72 k-points, 1 k-point for the optics, 33 empty bands): 21 s on 4 vCPUs (Intel Xeon).", "Together these used 11 vCPU-minutes."]}}